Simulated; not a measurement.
{"property": "capture of carriers at a defect's level", "host": "β-Ga₂O₃", "formula": "Ga2O3", "space_group": "C2/m", "defect": "Mg on a site of Ga next to S on a site of O", "symbol": "Mg_Ga–S_O", "level": "(0/-1)", "lies_on": "site 1 of O's 3 kinds (3 Ga at a mean 1.91 Å in the crystal) and site 2 of Ga's 2 kinds (6 O at a mean 2.00 Å in the crystal)", "series": ["Capture at the levels of Mg_Ga–S_O in β-Ga₂O₃", "Capture at the (0/-1) level of Mg_Ga in β-Ga₂O₃, alone and with a neighbouring defect", "Capture at the (0/-1) level of S_O in β-Ga₂O₃, alone and with a neighbouring defect"], "method": "Every value is calculated by DFT, and not measured, in our plane-wave PAW DFT code. Each is under its method's name: the screened hybrid HSE06; DD-r²SCAN, which is r²SCAN with a share of 1/ε∞ = 0.265 of unscreened exact exchange; the middle-range hybrid HISS; or plain r²SCAN, whose gap is too narrow. The cell has 170 sites, on r²SCAN's lattice, with one mean-value k-point and smooth cutoffs centred on 510 eV (HSE06 and HISS) and 540 eV (DD-r²SCAN and r²SCAN). Each charge's start came from a search of many sites, shapes and spins in r²SCAN and HSE06, on an earlier build. HSE06 relaxed those starts. To find two states that a downhill path joins, one charge's structure is then given the other charge and relaxed. Each method relaxed both states at those spins, and followed each along the line through the minima, with closed shells kept unpolarised. Lower electronic states were searched for at both minima's structures, and not at the other points. The points take a looser SCF tolerance than the default, which moved a test's energy by under 0.2 meV. Where the carrier leaves its orbital on the defect, the difference of the two curves is extended as a straight line. Levels have Kumagai and Oba's correction (Phys. Rev. B 89, 195205), and count from that method's own band edges. The ions beyond the cell are added, as a second vibration that a point charge displaces, to the relaxation energies, Huang–Rhys factors, light, barriers and cross-sections. Cross-sections follow Alkauskas, Yan and Van de Walle (Phys. Rev. B 90, 075202), on each method's anharmonic curves. All take HSE06's electron–phonon coupling with the bands within 26 meV of the edge, uncorrected for the cell's charge, and a point charge's Sommerfeld factor at HSE06's harmonic mean mass. That analysis is by our own code. There is no spin–orbit coupling, dispersion term, vibrational entropy or narrowing of the gap by vibrations.", "lab_check": {"result": "This kind missed most of the marks that were set before it was compared with measurements. Only its levels passed. The figures are HSE06's, mostly for Si, Ge and GaN, and no gate oxide or silicon nitride was checked.", "levels": "Passed in HSE06 and DD-r²SCAN, and missed in the other two. 55 of 57 were found, and missed by 0.13 eV on average (10% of the gap), and by up to 0.67. DD-r²SCAN's missed by 0.13, HISS's by 0.18 and r²SCAN's by 0.28. Differences within a host missed by 0.14 eV, which is 90% of their mean size, though those over 0.2 eV had the right sign in 93% of pairs. The only three in oxides (Ga₂O₃ and ZnO) were all about 0.4 eV too shallow (34 to 71% of their depth). HSE06's gaps of GaN and AlN are 8% too narrow, and the other hybrids' 5 to 16% too wide. Oxides' gaps may be further off.", "relaxation_energies": "Missed. 20 were too large by 0.17 eV on average (53% of the measured mean), as an offset and not a factor, and the other hybrids' were larger still. In GaN about 0.07 eV of that comes from how the measured ones are defined. Changes within a host were good to 28%, and those over 0.1 eV had the right sign in 96% of pairs. Ten phonon energies were 37% too low, largely as they leave out the ions beyond the cell.", "light": "Missed. All 16 energies were too low, by 0.45 eV on average (17%; DD-r²SCAN's missed by 12% and HISS's by 11%) and by up to 1.3 in ZnO, though changes over 0.2 eV within a host all had the right sign. Ten widths in GaN were within 11% on average, but their order was unreliable.", "cross_sections": "Missed badly. 30 of 44 got a value. The 16 that release under three times their relaxation energy were off by a median factor of 10, and by up to 10⁵. The other 14 were off by a median factor of about 6,000, and by up to 10¹⁰ or more, nearly all too low, as were all 7 at attractive centres.", "barriers": "Missed. The cross-sections' own had a value for only 11, which missed by 0.02 eV on average, or as much as their size. Of the 16 classical barriers on the curves, 8 were under 0.1 eV, and the rest were 0.12 to 2.3 eV. So a high barrier or a small cross-section here doesn't show that the real capture is slow."}, "known_error": "A random sample, of 69 levels of 25 defects, was repeated in HSE06 in a cell about twice as large, at one k-point. In gaps over 2 eV the levels moved by 0.3% of the gap on average, the relaxation energies by 1.5% of their mean and the barriers by 5% of theirs. In narrower gaps those were 1.3%, 7% and 27%, the last mostly in a few cases. Cross-sections typically moved under twofold, but at worst by over 10⁵ (in Ge). By the later, fuller set of those repeats, about one in nine distances between the minima, and one in seven Huang–Rhys factors, moved by 10% or more. Searching 26 crossings in all coordinates changed their barriers by about 20% of their mean, and lowered 5 by over 0.1 eV. In a small cell, VASP's HSE06 repeated 172 sums of the two relaxation energies to 0.3% of their mean in the wider gaps, and to 0.5% in the narrower. In one more it ended in another electronic state, and was 55% higher. A barrier that rests on an extended curve is rough. Searching 61 defects again, with three times the random moves, found a lower state at 7 of their 183 stable charges (4%).", "definitions": "Q is the mass-weighted distance along the straight line from the higher charge's minimum (x = 0) to the lower's (x = 1). A charge's relaxation energy is its energy at the other's structure above its own minimum. Its phonon energy is from the cell's curvature along Q about that minimum, and its Huang–Rhys factor counts the phonons in its relaxation. A barrier on the curves is the least classical energy at which the two states meet, with the carrier at its band's edge. Tunnelling or a crossing off the line can make a real activation energy far lower, and a repulsive centre's field adds to it. Marcus's is (released − λ)²/4λ, for the mean relaxation energy λ, where the two are within twofold. A capture is inverted if it releases more than the final charge's relaxation energy. Light's energies are vertical ones, between the level and that band's edge. They're given where they lie in the gap and both charges keep the carrier on the defect, and don't show that it glows. A width is at half height, for a Gaussian. It takes one vibration along the line for all those in the cell, and so is narrower than they would give wherever soft and stiff ones both take part. A cross-section is for direct capture by many phonons alone, into one final structure, and is the coefficient over √(3kT/m), with the density-of-states mass. It leaves out capture through excited or hydrogen-like states, other vibrations, Auger capture and light, so a real one can be far larger. The carrier is taken to be in its band, though many oxides trap holes by themselves. A host's atom between the sites, with an empty site beside it, has sometimes just swung aside by about 1 Å, with its bonds whole. A small v is a vacancy.", "notes_with_values_in_HSE06_unless_they_name_another_method": ["In this host HSE06 traps a hole with no defect, about 0.24 eV from its band's edge. So a defect binds one only by as much as its level is deeper than that.", "Some of these results are doubtful; see the notes after them."], "band_gap_eV": {"HSE06": 4.21, "DD-r²SCAN": 5.54, "HISS": 5.39, "r²SCAN": 3.02}, "level_above_valence_band_eV": {"HSE06": 1.69, "DD-r²SCAN": 2.36, "HISS": 2.24, "r²SCAN": 0.96}, "distance_between_the_minima_u½Å": {"HSE06": 2.55, "DD-r²SCAN": 2.55, "HISS": 2.57, "r²SCAN": 2.41}, "longest_move_of_an_atom_Å": {"HSE06": 0.24, "DD-r²SCAN": 0.23, "HISS": 0.23, "r²SCAN": 0.22}, "part_of_each_relaxation_energy_from_ions_beyond_the_cell_eV": 0.3, "states": [{"charge": 0, "net_spin_μB": 1, "structure_in_HSE06": "One Mg lies on a 6-fold site of Ga, with 5 O at 1.97 to 2.14 Å and 1 S at 2.55 Å. One S lies 0.57 Å from a 3-fold site of O, with 2 Ga at 2.21 to 2.33 Å, 3 O at 2.48 to 2.83 Å and 1 Mg at 2.55 Å. Those two atoms are 2.55 Å apart.", "relaxation_is_a_rough_one_from_an_extended_curve_in": "r²SCAN", "relaxation_energy_eV": {"HSE06": 1.0, "DD-r²SCAN": 1.05, "HISS": 1.09, "r²SCAN": 0.82}, "phonon_energy_meV": {"HSE06": 31, "DD-r²SCAN": 32, "HISS": 32, "r²SCAN": 29}, "Huang_Rhys_factor": {"HSE06": 26.0, "DD-r²SCAN": 28.0, "HISS": 28.0, "r²SCAN": 22.0}}, {"charge": -1, "net_spin_μB": 0, "structure_in_HSE06": "One Mg lies on a 6-fold site of Ga, with 5 O at 1.98 to 2.18 Å and 1 S at 2.38 Å. One S lies 0.49 Å from a 3-fold site of O, with 2 Ga at 2.16 to 2.26 Å and 1 Mg at 2.38 Å. Those two atoms are 2.38 Å apart.", "relaxation_energy_eV": {"HSE06": 1.25, "DD-r²SCAN": 1.25, "HISS": 1.25, "r²SCAN": 1.08}, "phonon_energy_meV": {"HSE06": 35, "DD-r²SCAN": 35, "HISS": 35, "r²SCAN": 34}, "Huang_Rhys_factor": {"HSE06": 31.0, "DD-r²SCAN": 31.0, "HISS": 31.0, "r²SCAN": 27.0}}], "electron_capture": {"reaction": "Mg_Ga–S_O(0) + e⁻ → Mg_Ga–S_O(-1)", "centre": "neutral", "energy_released_eV": {"HSE06": 2.51, "DD-r²SCAN": 3.19, "HISS": 3.15, "r²SCAN": 2.06}, "Marcus's_barrier_eV": {"HSE06": 0.43, "DD-r²SCAN": 0.9, "HISS": 0.84, "r²SCAN": 0.33}, "emitted_light_eV": {"HSE06": 1.27, "DD-r²SCAN": 1.93, "HISS": 1.9, "r²SCAN": 0.99}, "its_width_at_0_K_eV": {"HSE06": 0.58, "DD-r²SCAN": 0.58, "HISS": 0.57, "r²SCAN": 0.54}, "absorbed_light_that_frees_the_carrier_eV": {"HSE06": 3.52, "DD-r²SCAN": 4.24, "HISS": 4.23}, "direct_multiphonon_cross_section_at_300_K_cm²": {"HSE06": 5.2e-19, "DD-r²SCAN": 1.2e-22, "HISS": 1.4e-22, "r²SCAN": 3.7e-18}, "its_range_among_the_hybrids_in_decades": 3.6, "in_HSE06": {"coupling_eV_per_u½Å": 0.0078, "coupling_taken_at": "Mg_Ga–S_O(-1)", "Sommerfeld_factor_at_300_K": 1.0, "coefficient_at_300_K_cm³_per_s": 1.2e-11, "cross_section_cm²": {"150 K": 1.1e-19, "450 K": 1.9e-18}, "its_activation_energy_near_300_K_eV": 0.08}}, "hole_capture": {"reaction": "Mg_Ga–S_O(-1) + h⁺ → Mg_Ga–S_O(0)", "centre": "attractive", "energy_released_eV": {"HSE06": 1.69, "DD-r²SCAN": 2.36, "HISS": 2.24, "r²SCAN": 0.96}, "barrier_rests_on_an_extended_curve_in": "HSE06, DD-r²SCAN, HISS and r²SCAN", "barrier_on_the_curves_eV": {"r²SCAN": 0.01}, "Marcus's_barrier_eV": {"HSE06": 0.07, "DD-r²SCAN": 0.31, "HISS": 0.25, "r²SCAN": 0.0}, "emitted_light_eV": {"HSE06": 0.69, "DD-r²SCAN": 1.3, "HISS": 1.16}, "its_width_at_0_K_eV": {"HSE06": 0.47, "DD-r²SCAN": 0.49, "HISS": 0.5}, "absorbed_light_that_frees_the_carrier_eV": {"HSE06": 2.94, "DD-r²SCAN": 3.61, "HISS": 3.49, "r²SCAN": 2.03}, "doubts_on_the_cross_section": "With the coupling at Mg_Ga–S_O(-1) instead, HSE06 gives 1.2e-15 cm². A value over 1.1e-14 cm² passes what s-wave scattering allows at 300 K, so it only shows that the capture is very fast.", "direct_multiphonon_cross_section_at_300_K_cm²": {"HSE06": 1.5e-14, "DD-r²SCAN": 6.9e-18, "HISS": 1e-16, "r²SCAN": 4.1e-13}, "its_range_among_the_hybrids_in_decades": 3.3, "in_HSE06": {"coupling_eV_per_u½Å": 0.024, "coupling_taken_at": "Mg_Ga–S_O(0)", "Sommerfeld_factor_at_300_K": 28.0, "coefficient_at_300_K_cm³_per_s": 8.8e-08, "cross_section_cm²": {"150 K": 1.5e-14, "450 K": 1.9e-14}, "its_activation_energy_near_300_K_eV": 0.01}}, "agreement_between_methods": {"the_level_lies": {"in the gap's lower half": "HSE06, DD-r²SCAN, HISS and r²SCAN"}, "the_lower_barrier_on_the_curves_is": {"the hole's": "HSE06, HISS and r²SCAN", "neither, within 0.05 eV or both too high": "DD-r²SCAN"}, "the_electron's_capture_is": {"inverted": "HSE06, DD-r²SCAN, HISS and r²SCAN"}, "the_hole's_capture_is": {"inverted": "HSE06, DD-r²SCAN, HISS and r²SCAN"}, "range_of_λ_among_the_hybrids_as_percent_of_its_mean": 4}, "atoms_in_HSE06": {"orbital_that_takes_the_carrier": "By Löwdin's projections at x = 0.5 and one k-point, which can make like atoms differ, it has 59% on S1 (mostly p) and 20% on O6 (mostly p), and 1% on the half of the atoms that is furthest from the defect.", "bonds_and_near_distances_that_change_most_Å_from_0_to_-1": ["S1–O6 2.49 → 2.84", "Mg1–S1 2.553 → 2.384", "Ga4–O6 2.036 → 1.892", "Ga2–S1 2.332 → 2.263", "Ga3–O6 2.000 → 1.933", "Ga3–O7 2.037 → 2.092", "Ga1–S1 2.213 → 2.160"], "columns": "atom | place at x = 0, in Å from the defect's middle | move to x = 1, in Å | moments at x = 0 and 1, in μB | Bader charges likewise", "nearest_atoms": ["Mg1 | -0.45 0.90 0.78 | -0.01 -0.01 -0.03 | 0.04 0.00 | 1.74 1.74", "S1 | 0.45 -0.90 -0.78 | -0.03 0.10 0.11 | 0.55 0.00 | -0.70 -1.12", "O1 | -2.33 0.74 0.21 | -0.04 0.03 0.03 | 0.01 0.00 | -1.40 -1.40", "O2 | -0.57 2.41 2.08 | 0.00 -0.01 0.00 | 0.00 0.00 | -1.41 -1.41", "O3 | -0.02 2.35 -0.57 | 0.00 0.04 0.00 | 0.01 0.00 | -1.40 -1.40", "O4 | 1.54 0.79 1.38 | 0.01 0.02 0.04 | 0.00 0.00 | -1.39 -1.39", "O5 | -0.56 -0.83 2.02 | -0.01 0.00 0.06 | 0.02 0.00 | -1.39 -1.39", "Ga1 | -0.65 -0.77 -2.70 | 0.05 0.01 0.12 | 0.02 0.00 | 1.86 1.83", "Ga2 | -0.46 -2.41 0.75 | 0.01 0.05 -0.03 | 0.01 0.00 | 1.97 1.94", "O6 | 2.33 -2.21 -1.74 | 0.19 -0.10 -0.10 | 0.25 0.00 | -1.21 -1.34", "Ga3 | 2.74 -0.71 -3.00 | -0.01 -0.05 0.03 | 0.00 0.00 | 2.05 2.05", "Ga4 | 2.68 -3.80 -2.96 | 0.05 -0.01 -0.01 | 0.01 0.00 | 2.04 2.05", "O7 | 2.89 0.77 -4.39 | 0.00 0.00 0.00 | 0.00 0.00 | -1.35 -1.35"]}, "curves_in_HSE06": {"columns": "x | Q in u½Å | the cell's energy in eV above its own minimum, of Mg_Ga–S_O(0) | of Mg_Ga–S_O(-1). Brackets mark a point that the curve leaves out, as one charge's electrons are changing their state there or before it, and a dash one that wasn't obtained.", "points": ["-1.75 | -4.46 | 2.534 | (5.756)", "-1.30 | -3.32 | 1.408 | (4.663)", "-0.87 | -2.22 | 0.613 | 3.289", "-0.44 | -1.12 | 0.149 | 1.966", "0.00 | 0.00 | 0.000 | 0.952", "0.25 | 0.64 | 0.047 | 0.535", "0.50 | 1.28 | 0.183 | 0.238", "0.75 | 1.91 | 0.403 | 0.060", "1.00 | 2.55 | 0.703 | 0.000", "1.38 | 3.53 | (1.279) | 0.142", "1.79 | 4.56 | – | 0.605", "2.19 | 5.60 | – | 1.408", "2.61 | 6.66 | – | 2.611"]}, "host_crystal": {"primitive_cell_Å": ["0.0000 3.0398 0.0000", "-1.3888 0.0000 5.6410", "6.1283 -1.5199 0.0022"], "supercell_matrix": [[-2, -2, -1], [-4, 1, 0], [1, -1, -2]], "nearest_image_Å": 12.6, "means_over_directions_in_r²SCAN": {"optical_permittivity": 3.78, "static_permittivity": 11.0, "mean_longitudinal_optical_phonon_meV": 80}, "masses_of_one_band_and_valley_in_HSE06": {"electron": {"density_of_states": 0.27, "harmonic_mean": 0.27}, "hole": {"density_of_states": 3.7, "harmonic_mean": 3.6}}}, "notes_on_the_results": {"notes_with_values_in_HSE06_unless_they_name_another_method": ["Mg_Ga–S_O(0) is never the lowest charge (a negative U), by at least 0.35 eV: +1 and -1 are equal at 2.04 eV from the valence band's edge.", "In the search for starts this pair at -1 lay above its separated parts at every Fermi level, so there it isn't bound, and would last only while they can't move."]}, "run_times": ["HSE06 relaxation and search for lower electronic states in our DFT code, 3 runs (170 atoms): 30 to 43 s each on one H100.", "HSE06 in our DFT code: both charges' relaxations, the points of both curves, and the searches for lower electronic states (170 atoms): 250 s on one H100.", "HSE06 relaxation of the perfect supercell, and band edges in the primitive cell, in our DFT code (170 atoms): 19 s on one H200.", "HSE06 electron–phonon couplings with the band edges in our DFT code (170 atoms): 193 s on one H100.", "DD-r²SCAN in our DFT code: both charges' relaxations, the points of both curves, and the searches for lower electronic states (170 atoms): 314 s on one H100.", "DD-r²SCAN relaxation of the perfect supercell, and band edges in the primitive cell, in our DFT code (170 atoms): 17 s on one H200.", "HISS in our DFT code: both charges' relaxations, the points of both curves, and the searches for lower electronic states (170 atoms): 259 s on one H100.", "HISS relaxation of the perfect supercell, and band edges in the primitive cell, in our DFT code (170 atoms): 51 s on one H200.", "r²SCAN in our DFT code: both charges' relaxations, the points of both curves, and the searches for lower electronic states (170 atoms): 1,045 s on 32 vCPUs (Intel Xeon 6975P-C).", "r²SCAN relaxation of the perfect supercell, and band edges in the primitive cell, in our DFT code (170 atoms): 20 s on 32 vCPUs (AMD EPYC)."]}